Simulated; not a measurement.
{"film": "amorphous In–Zn oxide (In:Zn = 1:1)", "defect": "an added O₂ molecule", "series": "O₂ molecules in amorphous In–Zn oxide (In:Zn = 1:1), from site to site", "method": "Plane-wave PAW DFT in our DFT code, at the one k-point (¼, ¼, ¼) and at the film's own fixed lattice. r²SCAN found the structures, with the middle of a smooth cutoff at 330 eV in the searches and then at 540 eV. HSE06, DD-PBE0 and HISS are single points at those structures, at 510 eV. DD-PBE0 has 1/ε∞ = 0.248 of exact exchange, by the film's calculated ε∞, and HISS is a double range-separated hybrid. An even number of electrons was relaxed without spin, and then tested for a lower magnetic state in r²SCAN, but not in the hybrids. \"HSE06, relaxed\" is no single point, but has each structure converged again in HSE06. At each charge DFT relaxed starting structures about the site. Where a first round of those gave a form of the wanted sort, with an even number of electrons, a learned potential proposed more. The lowest form of that sort was taken, which needn't be the lowest in the cell. Where hops were searched, it then settled, step by step, into any lower minimum that it reaches with its charge kept, either over less than 0.2 eV or, if that minimum is no hop away, by a way no higher than its lowest hop. The film wasn't annealed about it. The two added O stay bonded: as a molecule at 0, a superoxide at −1 and a peroxide at −2. Unlike other even forms, the molecule was relaxed with spin, as a triplet, and has to keep at least 1.4 of its spin of 2 on its own atoms. Two separate added O may lie lower, and so may the charge −4, as two oxide ions. The first starts lay within about 3.5 Å of the chosen O, and were followed wherever they relaxed to. No dispersion correction was added, which would lower a molecule's energy in the film. Its turning and rattling are treated as harmonic vibrations, which is crude in a wide void. A formation energy has the Fermi level at the same method's conduction edge, counts O from ½O₂ at rest, and has Kumagai and Oba's correction for a charge's images. A level (q/q′) is the Fermi level at which those charges' lowest forms tie. Unless they say otherwise, levels are counted from the same method's conduction edge in the perfect cell, with its atoms at rest, so a positive one is in the band. The valence edge is that cell's highest filled level, and a level under it means that the holes would rather be in the band. Two charges' forms may lie at different places, and what is calculated from both then includes the energy of that move. The edges are from a 2×2×2 mesh through Γ. Electrons that spread over more than a quarter of the atoms are the band's, and give no value. Atoms' charges and spins, lengths and harmonic wavenumbers are r²SCAN's, the last with all but the defect's own atoms held. A free energy adds the ideal gases, those atoms' modes and an O₂'s spin states, less the chosen O's three modes for each O of the film that those atoms include or replace, and no other change in the film's vibrations or edges. To see whether the glass itself had relaxed, each of r²SCAN's forms was undone and relaxed, which can miss a gain. A form one hop away wasn't, and may include one. It's the end of a hop that was recorded, and others may end lower. In, Ga and Zn count as bonded to O, F or N within 2.65, 2.35 and 2.5 Å, and to Cl within 0.35 more. Two anions are bonded within 2.1 Å, or 2.3 with Cl. A metal's count of O leaves out an added O₂. Its bond to O is broken or made if it passes that length by 0.15 Å on both sides. Coordinates are in Å from the middle of the defect's anions, or from the O that has most of a lone hole, as are a form's distances to the chosen site and to other forms. The film's change leaves out any atom that is added or taken out, with its bonds.", "film's_making": "The film is modelled by 7 cubic, periodic and stoichiometric cells of 162 atoms, with no surface and no hydrogen of their own. A learned potential cooled each from a melt, at 10 K/ps from 1,900 to 700 K, at no pressure. 5 more of this film's cells were dropped for beginning to crystallise. r²SCAN relaxed the cells to zero pressure, though a cube keeps a shear stress of about 1 GPa, and aged them: it put a vacancy (neutral, and +2) or a proton at each O, or a hydride beside each metal atom, relaxed, undid that and relaxed again, and kept any form that was over 0.04 eV lower with no O–O or metal–metal bond. A wider search can still find lower ones. A sputtered or ALD film isn't made so, and its structure may differ.", "known_errors": "At 30 sites of ten such defects in three compositions, r²SCAN's search was repeated with up to twice the starts and other random shakes. Of their 55 forms, 51 kept their energy within 0.05 eV. The other four differed by 0.3 to 0.5 eV (20 to 35% of r²SCAN's mean gap), two each way, so a search can miss a lower form. In cells four times as large, relaxed again in r²SCAN at the lower cutoff and with no new search, 55 formation energies moved by 0.13 eV, and 39 levels by 0.12 (root mean squares; both about 9% of that gap). Those of charged added O, of two holes and of two trapped electrons moved by up to 0.5. At the same structures, 16 r²SCAN levels differed in VASP by 0.04 eV, and 47 formation energies by 0.08 (root mean squares; 3 and 6% of that gap). From each method's conduction edge, 27 two-electron levels of added O, and of N, F or Cl in an O's place, lay on average 0.60 eV higher in r²SCAN than in the RPA with G₀W₀'s edge, and 0.42 higher in HSE06 (20 and 14% of G₀W₀'s gap). DD-PBE0's and HISS's differed from the RPA's by 2 and 4% of it (root mean squares).", "lab_check": "No energy or level of this defect in an amorphous film was compared with a measurement, so those and their trends with composition are unchecked. We found no sound measured energy of a peroxide of In, Ga or Zn. In crystals, the enthalpies of making Li₂O₂, SrO₂ and BaO₂ from their metals' oxides and O₂ were compared with measured ones, at 298 K and with r²SCAN's harmonic modes. HSE06's were too high by 0.29 eV for each added O (a root mean square; 49% of their size), which misses our bar of 0.2 eV, DD-PBE0's by 49%, HISS's by 41% and r²SCAN's by 27%. HSE06's changes between metals were off by 17% of the measured changes, within our bar of 50%. HSE06's gap of amorphous InGaZnO₄ is 21% under measured ones, and DD-PBE0's and HISS's are 8 to 9% over.", "cell": {"atoms": "In36 Zn36 O90", "side_Å": 12.79, "film's_density_g/cm³": 6.32}, "site": "cell 5, site 143, an O that was chosen beside its cell's widest void", "cell's_gap_eV": {"r²SCAN": 0.99, "HSE06": 2.07, "DD-PBE0": 2.74, "HISS": 2.95, "HSE06, relaxed": 2.12}, "calculated_static_permittivity_in_the_correction": 14.6, "charges": [{"charge": "0", "starting_structures": "28, of which 1 shared their charge with a band, or had another spin on the molecule", "it_is": "a triplet O₂ molecule", "bonds": ["O–O at 1.215 Å"], "its_anions": [{"atom": "O", "its_metals_(and_how_many_O_each_has)": "none", "Bader_charge_e": -0.1, "spin": 0.85}, {"atom": "O", "its_metals_(and_how_many_O_each_has)": "none", "Bader_charge_e": -0.07, "spin": 0.91}], "from_the_chosen_site_Å": 2.34, "film's_change": {"furthest_move": "O by 0.50 Å"}, "its_own_atoms'_wavenumbers_cm⁻¹": [1497, 210, 168, 156, 144, 119], "formation_energy_eV": {"r²SCAN": 0.51, "HSE06": 0.99, "DD-PBE0": 0.98, "HISS": 0.86, "HSE06, relaxed": 0.97}, "to_add_for_a_free_energy_eV": {"against": "0.2 bar of O₂", "100 °C": 0.64, "250 °C": 0.87}}, {"charge": "−1", "starting_structures": "14", "it_is": "a superoxide ion", "bonds": ["O–O at 1.324 Å"], "its_anions": [{"atom": "O", "its_metals_(and_how_many_O_each_has)": "In at 2.29 Å (5 O)", "Bader_charge_e": -0.41, "spin": 0.45}, {"atom": "O", "its_metals_(and_how_many_O_each_has)": "Zn at 2.22 Å (3 O), In at 2.42 Å (5 O), Zn at 2.46 Å (4 O)", "Bader_charge_e": -0.45, "spin": 0.4}], "from_the_chosen_site_Å": 2.65, "film's_change": {"furthest_move": "Zn by 0.32 Å"}, "atoms_within_3.5_Å_xyz": "O 0.07 0.47 0.46; O -0.07 -0.47 -0.46; Zn -0.57 0.76 -2.24; O -2.22 -0.45 1.24; In 1.41 -0.04 2.25; O 1.06 1.76 -1.76; Zn -2.49 -0.89 -0.62; In 1.32 -2.38 0.02; O 2.65 -0.42 0.52; Zn 2.40 0.24 -1.42; O 0.69 -2.00 1.95; O -2.34 0.91 -1.50; Zn -1.12 -1.75 2.28; O 1.89 -1.62 -1.83; In -2.07 1.58 1.74; O -1.58 -2.04 -1.88; O -1.06 2.98 0.50; O 1.70 2.09 1.77; In 0.95 3.08 -0.07; O -0.38 1.16 3.10", "its_own_atoms'_wavenumbers_cm⁻¹": [1158, 426, 314, 275, 241, 224], "highest_filled_Kohn–Sham_level,_where_it's_over_the_valence_edge_and_lies_at_the_defect,_from_the_conduction_edge_eV": {"r²SCAN": -0.48, "HSE06": -1.64, "DD-PBE0": -2.32, "HISS": -2.67, "HSE06, relaxed": -1.52}, "formation_energy_eV": {"r²SCAN": 0.7, "HSE06": 1.05, "DD-PBE0": 0.73, "HISS": 0.53, "HSE06, relaxed": 1.0}, "of_which_the_images'_correction_in_r²SCAN_eV": 0.08, "to_add_for_a_free_energy_eV": {"against": "0.2 bar of O₂", "100 °C": 0.73}}, {"charge": "−2", "starting_structures": "40", "it_is": "a peroxide ion", "bonds": ["O–O at 1.497 Å"], "its_anions": [{"atom": "O", "its_metals_(and_how_many_O_each_has)": "Zn at 2.04 Å (3 O), Zn at 2.07 Å (4 O), In at 2.21 Å (5 O)", "Bader_charge_e": -0.76}, {"atom": "O", "its_metals_(and_how_many_O_each_has)": "In at 2.31 Å (5 O)", "Bader_charge_e": -0.67}], "from_the_chosen_site_Å": 3.32, "film's_change": {"furthest_move": "O by 2.25 Å", "move_over_0.5_Å": "4 O and 1 In", "bonds_broken": "3 Zn–O", "bonds_made": "1 In–O and 4 Zn–O"}, "its_own_atoms'_wavenumbers_cm⁻¹": [824, 457, 431, 336, 246, 216], "highest_filled_Kohn–Sham_level,_where_it's_over_the_valence_edge_and_lies_at_the_defect,_from_the_conduction_edge_eV": {"r²SCAN": -0.35, "HSE06": -1.43, "DD-PBE0": -2.1, "HISS": -2.41, "HSE06, relaxed": -1.42}, "formation_energy_eV": {"r²SCAN": 0.77, "HSE06": 0.87, "DD-PBE0": 0.26, "HISS": -0.18, "HSE06, relaxed": 0.76}, "of_which_the_images'_correction_in_r²SCAN_eV": 0.29, "to_add_for_a_free_energy_eV": {"against": "0.2 bar of O₂", "100 °C": 0.75}}], "between_the_charges'_forms_in_r²SCAN_Å": {"0 and −1": 4.9, "0 and −2": 5.6, "−1 and −2": 0.9}, "levels_from_the_conduction_edge_eV": {"(0/−2)": {"r²SCAN": 0.13, "HSE06": -0.06, "DD-PBE0": -0.36, "HISS": -0.52, "HSE06, relaxed": -0.11}, "(0/−1)": {"r²SCAN": 0.18, "HSE06": 0.06, "DD-PBE0": -0.25, "HISS": -0.33, "HSE06, relaxed": 0.03}, "(−1/−2)": {"r²SCAN": 0.07, "HSE06": -0.18, "DD-PBE0": -0.47, "HISS": -0.71, "HSE06, relaxed": -0.24}}, "correlation_energy_U,_the_second_electron's_level_less_the_first's_eV": {"r²SCAN": -0.11, "HSE06": -0.24, "DD-PBE0": -0.23, "HISS": -0.37, "HSE06, relaxed": -0.27}, "stablest_of_these_charges_at_the_conduction_edge,_before_any_hop": {"r²SCAN": "0", "HSE06": "−2", "DD-PBE0": "−2", "HISS": "−2", "HSE06, relaxed": "−2"}, "those_methods_agree_on_it": false, "note_on_the_runs": "A run of rough relaxations has up to four, with the time of all and the steps of the longest.", "run_times": ["rough r²SCAN relaxations of a search, in our DFT code, 8 runs (162 to 164 atoms): 44 to 2,312 s each on 8 vCPUs (AMD EPYC, Intel Xeon).", "rough r²SCAN relaxations of a search, in our DFT code, 28 runs (162 to 164 atoms): 120 to 3,554 s each on 4 vCPUs (AMD EPYC, Intel Xeon).", "relaxations with a learned potential, and not DFT, 2 runs (164 atoms): 6 to 7 s each on one shared H100.", "r²SCAN relaxation and single point, in our DFT code (164 atoms): 325 s on 16 vCPUs (AMD EPYC).", "single points in HSE06, DD-PBE0, HISS, with the search for lower states, in our DFT code, 3 runs (164 atoms): 48 to 153 s each on one H100.", "HSE06 relaxation and single point, in our DFT code, 3 runs (164 atoms): 25 to 72 s each on one H100.", "r²SCAN force constants by finite differences, in our DFT code, 4 runs (162 to 164 atoms): 273 to 1,632 s each on 8 vCPUs (Intel Xeon).", "r²SCAN relaxation and single point, in our DFT code, 2 runs (164 atoms): 299 to 438 s each on 8 vCPUs (AMD EPYC, Intel Xeon).", "the molecule O₂ in each method, in our DFT code (2 atoms): 44 s on one H200.", "r²SCAN relaxation and single point, in our DFT code (162 atoms): 14 s on one H200.", "single points in HSE06, DD-PBE0, HISS, with the search for lower states, in our DFT code (162 atoms): 38 s on one H200.", "HSE06 relaxation and single point, in our DFT code (162 atoms): 26 s on one H200.", "single points in r²SCAN, HSE06, DD-PBE0, HISS, with the search for lower states, in our DFT code (162 atoms): 119 s on one H200.", "single points in HSE06, with the search for lower states, in our DFT code (162 atoms): 34 s on one H200."]}